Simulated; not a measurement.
{"material": "amorphous Ti₃₀Nb₂₇Zr₂₄Si₁₉ oxide", "family": "optical oxide films and glasses", "design": {"base": "Nb", "second": "Ti", "second_percent": 30, "third": "Zr", "third_percent": 24, "fourth": "Si", "fourth_percent": 19}, "nominal_atomic_percent": {"Nb": 8.61, "O": 68.1, "Si": 6.06, "Ti": 9.57, "Zr": 7.66}, "method": "One cell of this glass, which learned potentials quenched from the melt and DFT then relaxed. One cell's values scatter about the glass's. Springs kept the hot anions from pairing. So fast a quench leaves more disorder than a real glass has, and the composition may really crystallise or unmix. VASP then calculated the cells in r²SCAN+rVV10 at one k-point, without spin. A learned potential proposes how the ions follow a strain or a field, and directions in which it slides are pinned. That can leave one cell's modulus a fifth too high. The moduli are Voigt's averages, an upper bound. Neighbours are counted within 1.32 times the cation's usual distance to its three nearest anions, and their means are over the cations. The mean bond length averages each kind of bond's median. The formation energy is from the elements' crystals and molecules, with no correction. The electrons' responses are plain r²SCAN's. The spectrum is of independent electrons on a finer mesh, with the empty bands raised by HSE06's shift. Tauc's line is fitted where α is 30,000 to 200,000 per cm, and no gap is given where it ends well below the cells' lowest transitions. The index is at 633 nm, from ε∞ in a finite field, with that spectrum's dispersion.", "check_against_measurements": {"summary": "Against measurements on dense films and bulk glasses of oxides and oxynitrides, this method's mean error, and its root-mean-square error in a change, were: density 1% low and 5% (45 cases); Young's modulus 18% low and 21% (29 cases); index 1% high and 3% (34 cases); dielectric constant κ 3% low and 37% (76 cases); Tauc gap 13% low and 23% (31 cases, and 1 with no value). Over amorphous materials of all sorts, they were 1% high and 2% for 50 bond lengths, and 1% high and 13% for 53 coordination numbers. No formation energy or thermal conductivity was compared.", "properties": {"density": {"bar": "met", "least_change_taken_as_resolved": "12%"}, "Young's modulus": {"bar": "missed, with an error in a change of 21% (23% among films), against a bar of 11% and 64% for predicting no change", "least_change_taken_as_resolved": "26%"}, "refractive index": {"bar": "missed, with an error in a change of 4.1% among films, against a bar of 3.5% and 19% for predicting no change", "least_change_taken_as_resolved": "7%"}, "dielectric constant κ": {"bar": "missed, with an error in a change of 37% (45% among films), against a bar of 15% and 90% for predicting no change", "least_change_taken_as_resolved": "57%"}, "Tauc gap": {"bar": "missed, with an error in a change of 23%, against a bar of 9% and 39% for predicting no change", "least_change_taken_as_resolved": "26%"}, "mean bond length": {"bar": "missed, with an error in a change of 2.7% among films, against a bar of 2% and 22% for predicting no change", "least_change_taken_as_resolved": "4%"}, "mean coordination number": {"bar": "missed, with an error in a change of 13% (15% among films), against a bar of 10% and 69% for predicting no change", "least_change_taken_as_resolved": "17%"}}}, "atoms_in_the_cell": {"Nb": 8, "O": 68, "Si": 6, "Ti": 10, "Zr": 8}, "density_g_per_cm3": 4.295, "youngs_modulus_gpa": 96.766, "mean_coordination": 5.5, "mean_bond_length_angstrom": 1.956, "formation_energy_ev_per_atom": -3.182, "static_dielectric_constant": 18.573, "refractive_index": 2.156, "tauc_gap_ev": 4.218, "bulk_modulus_gpa": 86.752, "shear_modulus_gpa": 36.818, "electronic_dielectric_constant": 4.437, "hse06_gap_between_levels_at_gamma_ev": 4.106, "failures": [], "structure_from_the_learned_potential": {"cubic_cell_side_angstrom": 10.786, "positions_angstrom": {"Nb": [[8.278, 10.133, 4.17], [2.035, 7.585, 4.915], [2.905, 5.916, 9.134], [2.252, 6.71, 1.679], [9.044, 0.838, 0.197], [0.067, 9.11, 2.188], [5.185, 7.48, 4.774], [2.317, 1.961, 10.149]], "O": [[10.614, 9.954, 8.019], [1.147, 6.023, 5.293], [8.013, 2.788, 10.063], [1.701, 10.365, 2.333], [2.814, 4.504, 7.994], [6.116, 4.443, 8.325], [3.701, 0.824, 3.653], [7.546, 6.406, 9.303], [8.585, 8.014, 7.047], [9.952, 4.965, 10.576], [3.713, 3.964, 2.903], [1.04, 2.524, 3.562], [6.79, 0.846, 4.061], [3.872, 7.385, 1.232], [4.858, 10.607, 5.791], [4.081, 2.942, 10.177], [2.324, 9.816, 8.074], [6.1, 9.097, 10.6], [2.878, 6.224, 3.502], [4.518, 10.413, 1.664], [9.727, 8.985, 3.808], [9.74, 3.19, 7.854], [1.907, 0.15, 10.416], [2.964, 1.786, 1.358], [1.249, 7.881, 3.122], [9.675, 7.904, 1.486], [0.731, 8.412, 6.194], [6.151, 2.993, 5.411], [7.548, 0.688, 1.285], [0.793, 5.06, 2.325], [6.982, 9.509, 2.798], [0.3, 3.648, 5.658], [6.156, 6.976, 7.213], [8.138, 10.557, 6.035], [8.705, 4.862, 5.895], [1.769, 7.349, 8.746], [5.585, 2.218, 1.927], [4.707, 6.431, 9.243], [8.679, 2.23, 5.635], [10.102, 7.893, 9.599], [9.813, 2.516, 0.973], [5.177, 5.553, 5.181], [0.014, 0.865, 6.071], [6.464, 9.509, 7.952], [1.347, 8.167, 0.705], [6.693, 8.552, 5.379], [4.824, 2.147, 7.437], [10.544, 5.567, 7.616], [2.418, 5.495, 0.138], [7.372, 1.62, 7.791], [4.355, 8.619, 3.634], [2.105, 1.912, 8.301], [3.288, 3.627, 5.39], [2.349, 9.717, 5.082], [0.979, 3.156, 10.338], [5.65, 0.695, 9.641], [10.115, 1.36, 9.408], [8.134, 10.571, 9.588], [9.469, 0.665, 3.558], [10.288, 10.326, 0.707], [2.606, 1.111, 6.069], [3.613, 7.45, 5.922], [6.69, 4.303, 3.437], [8.583, 5.275, 1.754], [5.594, 4.642, 0.849], [5.932, 6.793, 3.096], [7.046, 7.068, 0.983], [9.352, 3.481, 3.507]], "Si": [[6.17, 6.02, 8.557], [6.525, 10.15, 9.482], [3.454, 0.127, 5.092], [3.087, 0.37, 2.183], [10.045, 4.344, 6.711], [7.03, 8.332, 6.988]], "Ti": [[4.952, 4.031, 4.42], [1.317, 10.265, 6.721], [6.098, 0.558, 2.388], [10.424, 2.015, 4.536], [10.016, 4.144, 1.878], [4.364, 3.308, 1.297], [3.186, 2.703, 7.06], [6.72, 5.495, 1.969], [9.828, 3.327, 9.78], [7.93, 3.656, 4.783]], "Zr": [[5.591, 8.406, 1.636], [6.144, 2.611, 9.167], [10.355, 7.524, 7.634], [1.094, 9.29, 9.649], [1.774, 4.367, 4.141], [9.336, 0.967, 7.519], [6.342, 1.104, 6.139], [8.857, 6.722, 0.01]]}}, "structure_relaxed_by_dft": {"cubic_cell_side_angstrom": 10.744, "positions_angstrom": {"Nb": [[8.159, 9.841, 4.224], [1.97, 7.56, 4.911], [2.884, 5.88, 9.123], [2.141, 6.728, 1.693], [9.058, 0.855, 0.172], [10.699, 9.274, 2.349], [5.146, 7.43, 4.791], [2.302, 1.994, 10.111]], "O": [[10.607, 9.972, 8.037], [1.055, 5.992, 5.304], [7.994, 2.862, 9.969], [1.697, 10.365, 2.35], [2.806, 4.477, 7.959], [6.086, 4.474, 8.248], [3.674, 0.852, 3.664], [7.506, 6.436, 9.296], [8.601, 7.959, 7.059], [9.879, 4.992, 10.592], [3.682, 4.031, 2.869], [1.074, 2.444, 3.52], [6.935, 0.817, 4.015], [3.774, 7.397, 1.243], [4.889, 10.537, 5.735], [4.062, 2.967, 10.135], [2.348, 9.74, 8.117], [6.056, 9.088, 10.553], [2.801, 6.251, 3.521], [4.502, 10.41, 1.667], [9.56, 8.698, 4.016], [9.701, 3.101, 7.742], [1.957, 0.187, 10.415], [2.957, 1.838, 1.364], [1.141, 7.922, 3.145], [9.528, 8.118, 1.538], [0.737, 8.39, 6.236], [6.154, 2.936, 5.314], [7.525, 0.715, 1.251], [0.776, 5.051, 2.332], [6.913, 9.42, 2.793], [0.328, 3.57, 5.588], [6.138, 6.992, 7.159], [8.11, 10.45, 6.059], [8.695, 4.766, 5.786], [1.711, 7.282, 8.74], [5.518, 2.246, 2.065], [4.675, 6.451, 9.21], [8.681, 2.104, 5.504], [10.041, 7.895, 9.581], [9.771, 2.539, 0.925], [5.127, 5.501, 5.168], [0.035, 0.796, 5.974], [6.442, 9.497, 7.91], [1.254, 8.147, 0.741], [6.744, 8.502, 5.321], [4.822, 2.159, 7.371], [10.46, 5.454, 7.631], [2.41, 5.476, 0.167], [7.372, 1.641, 7.736], [4.336, 8.607, 3.67], [2.09, 1.881, 8.268], [3.279, 3.58, 5.337], [2.34, 9.662, 5.076], [0.958, 3.215, 10.255], [5.631, 0.738, 9.599], [10.087, 1.401, 9.36], [8.116, 10.538, 9.545], [9.684, 0.261, 3.347], [10.335, 10.326, 0.628], [2.633, 1.07, 6.082], [3.569, 7.399, 5.909], [6.682, 4.297, 3.41], [8.572, 5.372, 1.846], [5.643, 4.592, 0.806], [5.827, 6.752, 3.083], [6.983, 7.082, 0.996], [9.329, 3.33, 3.39]], "Si": [[6.141, 6.046, 8.523], [6.499, 10.142, 9.442], [3.463, 0.099, 5.075], [3.081, 0.416, 2.182], [10.025, 4.271, 6.625], [7.061, 8.33, 6.963]], "Ti": [[4.938, 3.992, 4.365], [1.361, 10.228, 6.756], [6.137, 0.584, 2.377], [10.398, 1.836, 4.376], [9.969, 4.185, 1.789], [4.352, 3.337, 1.296], [3.171, 2.694, 7.028], [6.69, 5.506, 1.971], [9.794, 3.371, 9.667], [7.942, 3.563, 4.661]], "Zr": [[5.486, 8.391, 1.616], [6.134, 2.646, 9.095], [10.371, 7.425, 7.65], [1.068, 9.295, 9.693], [1.741, 4.34, 4.149], [9.328, 0.938, 7.448], [6.366, 1.09, 6.094], [8.806, 6.799, 0.069]]}}, "run_times": ["melt and quench on the learned potential PET-MAD-S 1.6 (with VASP's single points, to correct its pressure), 6 runs (97 to 104 atoms): 5,462 to 17,309 s each on 4 vCPUs (AMD EPYC).", "r²SCAN+rVV10 relaxation in VASP, 6 runs (97 to 104 atoms): 534 to 2,721 s each on 16 vCPUs (AMD EPYC).", "r²SCAN response to a field in VASP, 4 runs (97 to 101 atoms): 1,166 to 2,088 s each on 16 vCPUs (AMD EPYC, Intel Xeon).", "r²SCAN+rVV10 force constants in VASP, 4 runs (97 to 101 atoms): 811 to 1,430 s each on 16 vCPUs (AMD EPYC, Intel Xeon).", "r²SCAN+rVV10 elastic constants in VASP, 6 runs (97 to 104 atoms): 1,027 to 1,699 s each on 16 vCPUs (AMD EPYC, Intel Xeon).", "HSE06 levels in VASP, 4 runs (97 to 101 atoms): 154 to 301 s each on 16 vCPUs (AMD EPYC, Intel Xeon).", "r²SCAN optical spectrum in VASP, 4 runs (97 to 101 atoms): 582 to 1,191 s each on 16 vCPUs (AMD EPYC).", "r²SCAN response to a field in VASP (again, by damped steps, as the Born charges had missed their sum rule) (101 atoms): 4,948 s on 16 vCPUs (AMD EPYC)."]}